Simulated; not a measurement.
{"formula": "CaAuScTe3", "space_group": "Cmcm", "property": "Bader charges", "method": {"name": "r²SCAN+rVV10, with Bader's analysis of the density", "program": "our DFT code", "known_error": "In our tests on over 100 crystals, our DFT code's and VASP's mean charges of an element differed by 0.01 e in the median, and by about 0.3 e at most, in perchlorates, where our DFT code's match a calculation with all the electrons."}, "notes": ["Sites are numbered by element in the order of the structure's list, and are given only where an element's atoms differ by 0.05 e or more.", "A Bader charge is not an oxidation state: in a salt it's usually smaller, and in an alloy it also counts how the atoms share the space.", "Our own script averages the atoms' charges, and gives any maximum of the density on a bond between two like atoms of a non-metal or metalloid to those atoms.", "The values leave out spin–orbit coupling.", "The remaining notes are on the crystal's structure and ground state.", "The ground state's two gaps alone don't show whether spin–orbit coupling has inverted the bands.", "Without spin–orbit coupling, a narrow gap in r²SCAN+rVV10 of a compound of Sb, Te, Hg or Tl can be too wide as well as too narrow.", "With spin–orbit coupling a gap in r²SCAN+rVV10 is usually too narrow, unless the bands are inverted, so it needn't be nearer the real one than the gap without."], "values": {"mean_charges_e": {"Ca": 1.49, "Au": -0.5, "Sc": 1.7, "Te": -0.9}, "charges_of_unlike_sites_e": {"Te1": -0.84, "Te2": -0.92}, "mean_basin_volumes_Å3": {"Ca": 15.0, "Au": 24.7, "Sc": 12.1, "Te": 37.2}}, "structure": {"cell": {"a": 4.172, "b": 14.094, "c": 11.117}, "sites": [["Ca", "4c", 0, 0.2247, 0.25], ["Au", "4c", 0, 0.5354, 0.25], ["Sc", "4a", 0, 0, 0], ["Te", "4c", 0, 0.9044, 0.25], ["Te", "8f", 0, 0.3573, 0.5488]], "relaxed_in": "r²SCAN+rVV10", "starting_structure": "a calculated one from the Open Quantum Materials Database"}, "ground_state": {"method": "r²SCAN+rVV10", "program": "our DFT code", "energy_above_hull_meV_per_atom": 86, "magnetic_order": "none"}, "run_times": {"this_property": ["Our DFT code, r²SCAN+rVV10 single point with Bader charges (12 atoms, 144 k-points): 63 s on 4 vCPUs (Intel Xeon)."]}}